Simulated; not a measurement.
{"formula": "YSi2", "space_group": "P6/mmm", "property": "formation and cohesive energy", "units": {"formation energy": "eV per atom", "cohesive energy": "eV per atom"}, "notes": ["These energies are for 0 K, without zero-point motion, and without spin–orbit coupling unless their method names it.", "The starting structure is a calculated one from the Materials Project, with 3 atoms in the primitive cell.", "The real crystal lacks some of its Si. This is the ideal structure, with none missing.", "A method without structure_from relaxed the crystal itself. Its time sums all of its runs on this crystal, with any search of magnetic orders. A method with structure_from starts from that ground state, whose runs its time leaves out, and so does one with relaxed_again_from, which then relaxes the crystal by its own method. Runs on elements and free atoms, which many crystals share, are mostly left out too. Machines differ, so like runs' times can differ severalfold. K-points are counted before symmetry."], "calculated": {"learned potentials": [{"method": "MACE-MPA-0 (a learned potential that was trained on PBE), at its own relaxed structure and not DFT's", "program": "UPET 0.3.1; MACE 0.3.16; ASE 3.30", "values": {"formation energy": -0.54}, "vCPU_hours": 0.27, "longest_run": "The learned potentials MACE-MPA-0, PET-MAD, PET-OMat and PET-OMATPES, relaxation in each (19 atoms): 28 s on 4 vCPUs (Intel Xeon)", "time_is_shared_with": ["PET-MAD", "PET-OMATPES", "PET-OMat"]}, {"method": "PET-MAD (a learned potential that was trained on r²SCAN), at its own relaxed structure and not DFT's", "program": "UPET 0.3.1; MACE 0.3.16; ASE 3.30", "values": {"formation energy": -0.559}, "vCPU_hours": 0.27, "longest_run": "The learned potentials MACE-MPA-0, PET-MAD, PET-OMat and PET-OMATPES, relaxation in each (19 atoms): 28 s on 4 vCPUs (Intel Xeon)", "time_is_shared_with": ["PET-OMATPES", "PET-OMat", "MACE-MPA-0"]}, {"method": "PET-OMat (a learned potential that was trained on PBE), at its own relaxed structure and not DFT's", "program": "UPET 0.3.1; MACE 0.3.16; ASE 3.30", "values": {"formation energy": -0.543}, "vCPU_hours": 0.27, "longest_run": "The learned potentials MACE-MPA-0, PET-MAD, PET-OMat and PET-OMATPES, relaxation in each (19 atoms): 28 s on 4 vCPUs (Intel Xeon)", "time_is_shared_with": ["PET-MAD", "PET-OMATPES", "MACE-MPA-0"]}, {"method": "PET-OMATPES (a learned potential that was trained on r²SCAN), at its own relaxed structure and not DFT's", "program": "UPET 0.3.1; MACE 0.3.16; ASE 3.30", "values": {"formation energy": -0.549}, "vCPU_hours": 0.27, "longest_run": "The learned potentials MACE-MPA-0, PET-MAD, PET-OMat and PET-OMATPES, relaxation in each (19 atoms): 28 s on 4 vCPUs (Intel Xeon)", "time_is_shared_with": ["PET-MAD", "PET-OMat", "MACE-MPA-0"]}], "the local density approximation": [{"method": "LDA", "program": "our DFT code", "notes": ["Its PAW files were made for PBE, and in tests two programs' LDA formation energies typically differed by 0.01 eV per atom, and by 0.02 in oxides."], "values": {"formation energy": -0.626}, "vCPU_hours": 0.056, "longest_run": "Our DFT code, LDA relaxation (3 atoms, 17×17×17 k-mesh, 5 steps): 9 s on 4 vCPUs (AMD EPYC)"}], "GGAs": [{"method": "BLYP", "program": "our DFT code", "values": {"formation energy": -0.34}, "vCPU_hours": 0.059, "longest_run": "Our DFT code, BLYP relaxation (3 atoms, 4,352 k-points, 6 steps): 7 s on 4 vCPUs (AMD EPYC)"}, {"method": "PBE", "program": "VASP 6.6.1", "values": {"formation energy": -0.535}}, {"method": "PBE", "program": "our DFT code", "values": {"formation energy": -0.535}, "vCPU_hours": 0.057, "longest_run": "Our DFT code, PBE relaxation (3 atoms, 4,352 k-points, 6 steps): 7 s on 4 vCPUs (AMD EPYC)"}, {"method": "PBEsol", "program": "our DFT code", "values": {"formation energy": -0.618}, "vCPU_hours": 0.057, "longest_run": "Our DFT code, PBEsol relaxation (3 atoms, 4,352 k-points, 6 steps): 9 s on 4 vCPUs (AMD EPYC)"}, {"method": "PBEsol", "program": "VASP 6.6.1", "values": {"formation energy": -0.621}}, {"method": "revPBE", "program": "our DFT code", "values": {"formation energy": -0.509}, "vCPU_hours": 0.057, "longest_run": "Our DFT code, revPBE relaxation (3 atoms, 4,352 k-points, 6 steps): 7 s on 4 vCPUs (AMD EPYC)"}, {"method": "RPBE", "program": "our DFT code", "values": {"formation energy": -0.499}, "vCPU_hours": 0.06, "longest_run": "Our DFT code, RPBE relaxation (3 atoms, 4,352 k-points, 6 steps): 9 s on 4 vCPUs (AMD EPYC)"}], "GGAs with dispersion forces": [{"method": "BEEF-vdW", "program": "VASP 6.6.1", "values": {"formation energy": -0.5}}, {"method": "optB86b-vdW", "program": "VASP 6.6.1", "values": {"formation energy": -0.558}}, {"method": "PBE+D3", "program": "our DFT code", "values": {"formation energy": -0.622}, "vCPU_hours": 0.054, "longest_run": "Our DFT code, PBE+D3 relaxation (3 atoms, 4,352 k-points, 5 steps): 6 s on 4 vCPUs (AMD EPYC)"}, {"method": "rev-vdW-DF2", "program": "VASP 6.6.1", "values": {"formation energy": -0.546}}, {"method": "revPBE+D3", "program": "our DFT code", "values": {"formation energy": -0.669}, "vCPU_hours": 0.058, "longest_run": "Our DFT code, revPBE+D3 relaxation (3 atoms, 17×17×17 k-mesh, 5 steps): 8 s on 4 vCPUs (AMD EPYC)"}, {"method": "rVV10", "program": "VASP 6.6.1", "values": {"formation energy": -0.423}}, {"method": "vdW-DF-cx", "program": "VASP 6.6.1", "values": {"formation energy": -0.599}}, {"method": "vdW-DF2", "program": "VASP 6.6.1", "values": {"formation energy": -0.254}}, {"method": "vdW-DF3-opt2", "program": "VASP 6.6.1", "values": {"formation energy": -0.554}}, {"method": "BEEF-vdW, with its ensemble's spread", "program": "VASP 6.6.1", "relaxed_again_from": "r²SCAN", "uncertainty_of_the_calculation": {"formation energy": 0.16}, "values": {"formation energy": -0.5}}], "meta-GGAs": [{"method": "LAK", "program": "VASP 6.6.1", "notes": ["Its formation energy is from hcp Y (space group P6_3/mmc, ferromagnetic in LAK, unlike the real metal) and Si (space group Fd-3m)."], "values": {"formation energy": -0.421}}, {"method": "MS2", "program": "VASP 6.6.1", "values": {"formation energy": -0.426}, "notes_on_the_results": {"notes": ["Its formation energy is from hcp Y (space group P6_3/mmc, ferromagnetic in MS2, unlike the real metal) and Si (space group Fd-3m)."]}}, {"method": "revTPSS", "program": "VASP 6.6.1", "notes": ["In our tests this functional took one or more elements, which it isn't run on, to energies that seem too low by over 0.1 eV per atom. A compound could do the same."], "values": {"formation energy": -0.664}}, {"method": "r²SCAN", "program": "our DFT code", "notes": ["Its formation energy is from hcp Y (space group P6_3/mmc, ferromagnetic in r²SCAN, unlike the real metal; the moments lower it by about 40 meV per atom) and Si (space group Fd-3m)."], "values": {"formation energy": -0.548, "cohesive energy": 5.03}, "vCPU_hours": 0.086, "longest_run": "Our DFT code, r²SCAN relaxation (3 atoms, 4,352 k-points, 5 steps): 15 s on 4 vCPUs (Intel Xeon 6975P-C)"}, {"method": "r²SCAN", "program": "VASP 6.6.1", "notes": ["Its formation energy is from hcp Y (space group P6_3/mmc, ferromagnetic in r²SCAN, unlike the real metal; the moments lower it by about 40 meV per atom) and Si (space group Fd-3m)."], "values": {"formation energy": -0.545, "cohesive energy": 5.04}}, {"method": "r²SCAN", "program": "ABINIT 10.8.3", "notes": ["Its formation energy is from hcp Y (space group P6_3/mmc, ferromagnetic in r²SCAN, unlike the real metal; the moments lower it by about 40 meV per atom) and Si (space group Fd-3m)."], "values": {"formation energy": -0.546}}, {"method": "r²SCAN+D3", "program": "our DFT code", "notes": ["Its formation energy is from hcp Y (space group P6_3/mmc, ferromagnetic in r²SCAN+D3, unlike the real metal; the moments lower it by about 40 meV per atom) and Si (space group Fd-3m)."], "values": {"formation energy": -0.591}, "vCPU_hours": 0.082, "longest_run": "Our DFT code, r²SCAN+D3 single point (6 atoms, 500 k-points, spin-polarised, light settings): 6 s on 4 vCPUs (AMD EPYC)"}, {"method": "r²SCAN+D4", "program": "our DFT code", "notes": ["Its formation energy is from hcp Y (space group P6_3/mmc, ferromagnetic in r²SCAN+D4, unlike the real metal; the moments lower it by about 40 meV per atom) and Si (space group Fd-3m)."], "values": {"formation energy": -0.572}, "vCPU_hours": 0.08, "longest_run": "Our DFT code, r²SCAN+D4 single point (6 atoms, 500 k-points, spin-polarised, light settings): 7 s on 4 vCPUs (AMD EPYC)"}, {"method": "r²SCAN+rVV10", "program": "our DFT code", "values": {"formation energy": -0.576, "cohesive energy": 5.24}, "vCPU_hours": 0.079, "longest_run": "Our DFT code, r²SCAN+rVV10 single point (6 atoms, 500 k-points, spin-polarised, light settings): 6 s on 4 vCPUs (AMD EPYC)", "notes_on_the_results": {"notes": ["Its formation energy is from hcp Y (space group P6_3/mmc, ferromagnetic in r²SCAN+rVV10, unlike the real metal; the moments lower it by about 40 meV per atom) and Si (space group Fd-3m)."]}}, {"method": "SCAN", "program": "VASP 6.6.1", "notes": ["Its formation energy is from hcp Y (space group P6_3/mmc, ferromagnetic in SCAN, unlike the real metal) and Si (space group Fd-3m)."], "values": {"formation energy": -0.514}}], "hybrid functionals": [{"method": "B3LYP", "program": "our DFT code", "values": {"formation energy": -0.337}, "vCPU_hours": 0.29, "longest_run": "Our DFT code, B3LYP relaxation (3 atoms, 8×8×8 k-mesh, 6 steps): 47 s on 16 vCPUs (AMD EPYC)", "notes_on_the_results": {"notes": ["Its formation energy is from hcp Y (space group P6_3/mmc, antiferromagnetic in the lowest state that our search found in B3LYP, unlike the real metal) and Si (space group Fd-3m)."]}}, {"method": "HSE06", "program": "our DFT code", "notes": ["Its formation energy is from hcp Y (space group P6_3/mmc, ferromagnetic in the lowest state that our search found in HSE06, unlike the real metal; the moments lower it by about 50 meV per atom) and Si (space group Fd-3m)."], "values": {"formation energy": -0.524}, "vCPU_hours": 0.22, "longest_run": "Our DFT code, HSE06 relaxation (3 atoms, 8×8×8 k-mesh, 4 steps): 30 s on 16 vCPUs (AMD EPYC)"}, {"method": "HSE06", "program": "VASP 6.6.1", "notes": ["Its formation energy is from hcp Y (space group P6_3/mmc, ferromagnetic in the lowest state that our search found in HSE06, unlike the real metal; the moments lower it by about 50 meV per atom) and Si (space group Fd-3m)."], "values": {"formation energy": -0.527}}, {"method": "HSE06+D3", "program": "our DFT code", "values": {"formation energy": -0.659}, "vCPU_hours": 0.33, "longest_run": "Our DFT code, HSE06+D3 relaxation (3 atoms, 8×8×8 k-mesh, 6 steps): 53 s on 16 vCPUs (AMD EPYC)", "notes_on_the_results": {"notes": ["Its formation energy is from hcp Y (space group P6_3/mmc, antiferromagnetic in the lowest state that our search found in HSE06+D3, unlike the real metal) and Si (space group Fd-3m)."]}}, {"method": "HSEsol", "program": "our DFT code", "values": {"formation energy": -0.58}, "vCPU_hours": 0.29, "longest_run": "Our DFT code, HSEsol relaxation (3 atoms, 8×8×8 k-mesh, 5 steps): 46 s on 16 vCPUs (AMD EPYC)", "notes_on_the_results": {"notes": ["Its formation energy is from hcp Y (space group P6_3/mmc, ferromagnetic in the lowest state that our search found in HSEsol, unlike the real metal) and Si (space group Fd-3m)."]}}, {"method": "PBE0", "program": "our DFT code", "values": {"formation energy": -0.497}, "vCPU_hours": 0.31, "longest_run": "Our DFT code, PBE0 relaxation (3 atoms, 8×8×8 k-mesh, 5 steps): 50 s on 16 vCPUs (AMD EPYC)", "notes_on_the_results": {"notes": ["Its formation energy is from hcp Y (space group P6_3/mmc, ferromagnetic in the lowest state that our search found in PBE0, unlike the real metal) and Si (space group Fd-3m)."]}}, {"method": "r²SCAN0", "program": "our DFT code", "values": {"formation energy": -0.502}, "vCPU_hours": 0.83, "longest_run": "Our DFT code, r²SCAN0 relaxation (3 atoms, 8×8×8 k-mesh, 8 steps): 2.8 min on 16 vCPUs (Intel Xeon)", "notes_on_the_results": {"notes": ["Its formation energy is from hcp Y (space group P6_3/mmc, antiferromagnetic in the lowest state that our search found in r²SCAN0, unlike the real metal) and Si (space group Fd-3m)."]}}, {"method": "r²SCANh", "program": "our DFT code", "values": {"formation energy": -0.531}, "vCPU_hours": 0.22, "longest_run": "Our DFT code, r²SCANh relaxation (3 atoms, 8×8×8 k-mesh, 4 steps): 30 s on 16 vCPUs (AMD EPYC)", "notes_on_the_results": {"notes": ["Its formation energy is from hcp Y (space group P6_3/mmc, ferromagnetic in the lowest state that our search found in r²SCANh, unlike the real metal; the moments lower it by about 75 meV per atom) and Si (space group Fd-3m)."]}}], "the RPA": [{"method": "RPA", "program": "VASP 6.6.1", "structure_from": "r²SCAN", "uncertainty_of_the_calculation": {"formation energy": 0.04, "cohesive energy": 0.1}, "notes": ["The RPA's orbitals, r²SCAN's and not PBEsol's, were chosen here partly because they matched measured energies and volumes slightly better, in tests that may have included this crystal."], "values": {"formation energy": -0.5, "cohesive energy": 4.9}}]}, "without_a_value": [{"methods": ["AM05 in VASP"], "why": "Our set-up doesn't run it."}, {"methods": ["optB88-vdW in VASP"], "why": "Our set-up doesn't run it."}, {"methods": ["r²SCAN-L in VASP"], "why": "Our set-up doesn't run it."}, {"methods": ["OFR2 in VASP"], "why": "Our set-up doesn't run it."}, {"methods": ["AFQMC on cohesion, on r²SCAN in our DFT code"], "why": "Our set-up doesn't run it: As it's set up here, AFQMC walks closed shells at one k-point, so it takes only an insulator without moments, and this crystal isn't one."}, {"methods": ["diffusion Monte Carlo on cohesion, on r²SCAN in our DFT code"], "why": "Our set-up doesn't run it: As it's set up here, diffusion Monte Carlo takes only an insulator without moments, and this crystal isn't one."}]}